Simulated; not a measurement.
{"formula": "Ir3Zn", "space_group": "I4/mmm", "property": "relaxed structure and formation energy", "method": {"name": "r²SCAN", "program": "dft", "known_error": "On alloys and other crystals with few anions or none in our tests, it missed measured formation enthalpies by 0.05 eV per atom and volumes by 1.5% on average. Its competing phases and elements may have used any of our builds. Put on one zero, their energies agreed within 0.13 meV per atom in nine of ten, but about one magnetic run in fifty ended in another state."}, "notes": ["A learned potential took the relaxation's first steps, and DFT finished it. No distortion of lower symmetry was looked for, except any that an order of spins or orbitals brings, so the crystal may be unstable against one.", "The values with spin–orbit coupling rest on a further run, with no atom moved. All the others leave it out.", "The hull is built from a list of measured and predicted phases of these elements, in the same method. Most of those were relaxed by a learned potential and then loosely by DFT, which in a few left the potential's cell as it was.", "In our tests the cohesive energies of 22 transition metals missed by 0.4 eV per atom on average, and a compound carries its elements' errors in proportion.", "The states at the Fermi level are averaged over about 0.1 eV.", "A label such as Ir1 counts that element's sites, in the structure's order.", "The formation energy is relative to fcc Ir and hcp Zn."], "structure": {"cell": {"a": 3.839, "c": 7.585}, "sites": [["Ir", "2a", 0, 0, 0], ["Ir", "4d", 0, 0.5, 0.25], ["Zn", "2b", 0, 0, 0.5]], "relaxed_in": "r²SCAN", "before_relaxation": {"source": "a calculated one from the Alexandria database", "space_group": "I4/mmm", "cell": {"a": 3.873, "c": 7.66}, "sites": [["Ir", "2a", 0, 0, 0], ["Ir", "4d", 0, 0.5, 0.25], ["Zn", "2b", 0, 0, 0.5]]}}, "values": {"formation_energy_eV_per_atom": -0.08, "energy_above_hull_meV_per_atom": 41, "cohesive_energy_eV_per_atom": 5.79, "band_gap_eV": 0.0, "states_at_fermi_level_per_eV_per_atom": 0.5, "unenhanced_sommerfeld_coefficient_mJ_per_K2_per_mol_of_atoms": 1.17, "density_g_per_cm3": 19.07, "volume_Å3_per_atom": 13.98, "magnetic_order": "none", "formation_energy_with_spin_orbit_eV_per_atom": -0.076, "band_gap_with_spin_orbit_eV": 0.0, "states_at_fermi_level_with_spin_orbit_per_eV_per_atom": 0.53, "dimensions_of_bonding": 3, "is_polar": false, "nearest_neighbours_Å": {"Ir–Ir": 2.7, "Ir–Zn": 2.7}, "neighbours": {"Ir1": "8 Ir at 2.70 Å and 4 Zn at 2.71 Å [cuboctahedron]", "Ir2": "8 Ir (4 at 2.70 and 4 at 2.71 Å) and 4 Zn at 2.70 Å [cuboctahedron]", "Zn": "12 Ir (8 at 2.70 and 4 at 2.71 Å) [cuboctahedron]"}, "shortest_distances_of_other_pairs_Å": {"Zn–Zn": 3.84}, "lowest_mixture_of_other_formulas": [{"formula": "IrZn", "space_group": "C2/m", "share_of_atoms": 0.5, "formation_energy_eV_per_atom": -0.24, "structure_is_from": "OQMD"}, {"formula": "Ir", "share_of_atoms": 0.5}], "energy_above_that_mixture_meV_per_atom": 40}, "notes_on_the_results": {"notes": ["The crystal lies 41 meV per atom above another structure of this formula, one from OQMD in space group Imm2. That structure has a formation energy of −0.122 eV per atom and 14.0 Å³ per atom, and is listed with 4 atoms in its primitive cell. On its own mesh of k-points, that structure's gap is zero in r²SCAN.", "The relaxed crystal is itself among the listed phases, one built by analogy.", "No lower state came from starting with parallel spins."]}, "run_times": {"relaxation_and_ground_state": ["The learned potential PET-MAD, first guess at the structure, which DFT may not use (4 atoms): 10 s on 4 vCPUs (Intel Xeon).", "r²SCAN single point, 4 runs (4 atoms): from 3 s (147 k-points, spin-polarised) to 4 s (600 k-points, spin-polarised, light settings) on 4 vCPUs (AMD EPYC), summing to 14 s.", "r²SCAN relaxation (4 atoms, 800 k-points, 5 steps): 6 s on 4 vCPUs (AMD EPYC).", "r²SCAN relaxation (4 atoms, 3,888 k-points, 4 steps): 5 s on 16 vCPUs (AMD EPYC).", "r²SCAN single point with band energies (4 atoms, 800 k-points, bands at 301 k-points): 8 s on 4 vCPUs (AMD EPYC).", "r²SCAN single point with density of states (4 atoms, 15×15×15 k-mesh): 11 s on 4 vCPUs (AMD EPYC).", "r²SCAN+SOC single point with density of states (4 atoms, 15×15×15 k-mesh): 16 s on 16 vCPUs (Intel Xeon).", "Together these used 8.9 vCPU-minutes."]}}